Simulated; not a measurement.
{"formula": "La3Au3Sb4", "space_group": "I-43d", "property": "Pockels effect", "method": {"name": "r²SCAN perturbation theory for χ⁽²⁾, the Raman tensors and the Born charges, and r²SCAN+rVV10 finite displacements for the vibrations at Γ, in a clamped cell at 0 K and at low optical frequency", "program": "The DFT code, with our own scripts for combining those by Veithen, Gonze and Ghosez's formula", "known_error": "In our tests on three crystals whose gaps in r²SCAN are under 1.5 eV, CdSe's r was 0.9 times the measured one, GaAs's 1.4 times, and CuCl's had the wrong sign."}, "notes": ["r is in Voigt's notation, with x, y and z along a, b and c. Symmetry gives the entries that aren't listed, and all change sign in the inverted crystal.", "Each largest value is over all polarisations of the light and directions of the field. The field's sense, which isn't given, is the one that makes r positive, and its parts' signs follow that.", "A field E changes the refractive index n by −n³rE/2.", "A direction in square brackets is a lattice vector's.", "The values leave out spin–orbit coupling.", "The remaining notes are on the crystal's structure and ground state.", "Without spin–orbit coupling, a narrow gap in r²SCAN+rVV10 of a compound of Sb, Te, Hg or Tl can be too wide as well as too narrow.", "With spin–orbit coupling a gap in r²SCAN+rVV10 is usually too narrow, so it needn't be nearer the real one than the gap without."], "caution": "The crystal's structure or ground state is in some doubt; see the notes after the results.", "values": {"largest_r_pm_per_V": 0.37, "largest_n3r_pm_per_V": 40.1, "largest_n3r_over_the_permittivity_along_the_field_pm_per_V": 1.44, "of_the_largest_r": {"light_polarised": "along [111]", "field": "along [111]", "electrons_part_pm_per_V": 0.26, "ions_part_pm_per_V": 0.12, "clamped_permittivity_along_the_field": 27.9, "vibrations_that_give_most": [{"frequency_cm-1": 129, "part_pm_per_V": 0.67, "kinetic_energy": "53% on La and 43% on Sb"}, {"frequency_cm-1": 58, "part_pm_per_V": -0.22, "kinetic_energy": "73% on Au and 19% on Sb"}, {"frequency_cm-1": 150, "part_pm_per_V": -0.18, "kinetic_energy": "48% on Sb, 26% on Au and 26% on La"}]}, "r_pm_per_V": {"r41": -0.32}, "electrons_parts_pm_per_V": {"r41": -0.22}, "ions_parts_pm_per_V": {"r41": -0.1}, "refractive_index": 4.756}, "structure": {"cell": {"a": 10.158}, "sites": [["La", "12a", 0.375, 0, 0.25], ["Au", "12b", 0.875, 0, 0.25], ["Sb", "16c", 0.0846, 0.0846, 0.0846]], "relaxed_in": "r²SCAN+rVV10", "starting_structure": "a calculated one from the Materials Project"}, "ground_state": {"method": "r²SCAN+rVV10", "program": "dft", "energy_above_hull_meV_per_atom": 0, "magnetic_order": "none"}, "notes_on_the_results": {"notes": ["The electrons' response keeps r²SCAN's own gap, which is about 0.8 eV on its k-mesh, though a mesh can miss the band edges. The cell is clamped, as above its acoustic resonances, so the part that a piezoelectric strain adds is left out.", "The product n³r is largest for about the same light and field as r.", "The ratio of n³r to the clamped permittivity along the field is largest for about the same light and field as r.", "The remaining notes are on the crystal's structure and ground state.", "The ground state's band edges weren't searched for again with spin–orbit coupling, so its gap with that may be too wide."]}, "run_times": {"this_property": ["r²SCAN DFPT Raman tensors and χ⁽²⁾ with their ground state (20 atoms, 3×3×3 k-mesh, 5×5×5 k-mesh for the density and further k-points of its own for the field's response): 16 min on 16 vCPUs (Intel Xeon).", "r²SCAN+rVV10 finite-difference Γ-point phonons with their ground state (20 atoms, 4×4×4 k-mesh): 3.5 min on 16 vCPUs (AMD EPYC).", "r²SCAN DFPT permittivity and Born charges with their ground state (20 atoms, 4×4×4 k-mesh, further k-points of its own for the field's response): 2.8 min on 16 vCPUs (AMD EPYC).", "Together these used 6.1 vCPU-hours."]}}